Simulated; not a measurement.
{"title": "CF₂ inserting into the Si–Si back bond of (*Si)(*SiH)₂SiH, on Si(110), with one H on each top Si atom", "sort": "insertion into a back bond", "process": "chemical etching, by neutral molecules or atoms in a vacuum, with no ions, light or solvent", "equation": "(*Si)(*SiH)₂SiH + CF₂(g) → (*SiH)₂SiH–CF₂–*Si", "notation": "A star marks an atom that is bound to the rest of the solid, a dot a dangling bond, and (g) one molecule or atom in the gas.", "surface": "Si(110), with one H on each top Si atom.", "molecules": ["CF₂, difluorocarbene"], "series": [{"series": "An insertion into one of a surface atom's bonds (the surface: Si(110), with one H on each top Si atom; the site: 1; the bond: to *Si (a back bond); the atom's end groups: H; the atom's bonds to the solid: 3)", "what_changes": "the etchant", "here": "CF₂"}, {"series": "An insertion into one of a surface atom's bonds (the etchant: CF₂; the surface: Si(110), with one H on each top Si atom; the site: 1; the atom's end groups: H; the atom's bonds to the solid: 3; the kind of bond: one to the solid)", "what_changes": "the bond", "here": "to *Si (a back bond)"}, {"series": "An insertion into one of a surface atom's bonds (the etchant: CF₂; the atom's end groups: H; the atom's bonds to the solid: 3; the kind of bond: one to the solid)", "what_changes": "the surface and its site, and where an atom has unlike bonds the one that breaks", "here": "Si(110), with one H on each top Si atom; site 1; (*Si)(*SiH)₂SiH; bond to *Si (a back bond)"}], "method": {"slab": "The slab was cut from the bulk crystal, with 5 atomic layers and an H-capped back. The lowest layer and its H are held. For this record DFT relaxed all but the 24 held atoms of the slab's 84 (Si₆₀H₂₄), in a periodic cell of 11.53 by 10.87 Å at 90° (1.25 nm²) that is 25 Å high. The cell's sides and the held atoms' places were set beforehand, with our DFT code, another plane-wave PAW code.", "dft": "Plane-wave PAW DFT in VASP 6.6.1, with a cutoff of 500 eV, a 2×2 mesh of k-points shifted from Γ by 0.5 and 0.5 of a step, Gaussian smearing of 0.01 eV and a dipole correction. Each gas is one molecule in a box, at the same cutoff. The PAW datasets are VASP's C_GW_new, F_GW_new, H_GW and Si, whose projectors are applied in real space on slabs. Structures were converged on r²SCAN+rVV10's own forces, to 0.03 eV/Å unless a doubt says otherwise, by our optimiser, in which a learned potential only chooses the next point. Each energy is then a single point from a fresh start, with its total moment held at a whole number. Where a closed shell on a slab had orbitals that polarise easily, or a narrow gap, a start with opposed moments was tried too, and a triplet if that won, if the gap was narrow or, in r²SCAN+rVV10, if one atom had filled and empty levels close together. A molecule with a small gap was tried at other total moments. Other methods began from r²SCAN+rVV10's moments, and on a slab kept an open shell's total. The lowest state is given, and that search can miss a lower one. The values in HSE06-D3(BJ), rev-vdW-DF2 and RPBE are such single points on r²SCAN+rVV10's structures, and not those methods' own minima or saddles. RPBE has no dispersion term, so can put a state that dispersion binds, as it does a large adsorbed molecule, far too high. Short launches in RPBE start each run, seed its spins, and print the charges of r²SCAN+rVV10's orbitals, which they then hold still. Their energies and forces, of which VASP can warn, aren't used. HSE06's exact exchange is on VASP's coarser grid (PRECFOCK = Fast), which by an estimate puts about 1% of such cases off by 0.02 to 0.05 eV, or over 10% of a small value.", "search": "Paths were searched with the potential PET-MAD (PET-MAD-S 1.6, learned from r²SCAN without spin), with D3(BJ) added. From 1 choice of reacting atoms it relaxed 80 poses with the bonds half made, tried to climb from 2 of them to saddles, and drove the bonds from 26 other starts, and found 0 paths. One of the lowest paths was then tried in DFT. Each saddle has a negative curvature in DFT, and was followed down on both sides. A lower path, or another reaction altogether, may exist. Any barrier between the gas and the path's start wasn't searched for in DFT. Beside those counts, a second search from 23 new starts, with another learned potential, offered DFT one further path. The path that is given came from it. The lowest product was also sought by a second search, from new starts.", "clusters": "A value “on a cluster” is the slab's in HSE06-D3(BJ), plus the named method's less HSE06-D3(BJ)'s on CH16F2Si7, which is cut from each structure around the reacting atoms, with H on its 13 cut bonds. A gas is its own cluster. Those runs are PySCF's, all-electron and scalar-relativistic (X2C), with density fitting and no counterpoise correction. The functionals are in x2c-TZVPPall with added diffuse functions, and the VV10 and rVV10 terms are evaluated on densities that were converged without them. CCSD(T) is on restricted Hartree–Fock orbitals in x2c-TZVPPall, with a frozen core, and without the empty natural orbitals that MP2 and HSE06 hardly fill. MP2 adds those orbitals and the step to x2c-QZVPPall with diffuse functions, without extrapolating. Whatever the cluster leaves out, such as most of a molecule's binding by dispersion, stays the hybrid's. As a test of the cut, the change from r²SCAN+rVV10 to HSE06-D3(BJ) in the barrier differs by 0.03 eV between cluster and slab, or 2% of that value. In six steps of deposition, ωB97M-V's values on a cluster lay a mean 0.07 eV (6%) from its values on the whole slab in our DFT code, mostly binding more, and 0.19 eV (25%) for one adsorption.", "zero_point_terms": "They are harmonic, from the vibrations of 13 atoms at and around the reacting bonds, with all the others held. DFT's are from central differences of 0.03 Å, which soften the turning of an X–H, so that a free H₂'s or HF's reads up to about 200i cm⁻¹. "}, "known_errors": ["Where 17 saddles from the same search were set against experiments, mostly for small molecules on silicon and metals, r²SCAN+rVV10's energy from the gas was off by 0.38 eV on average (70% of their mean size), and too low in 16. Against seven measured activation energies of eliminations from silanes, halodisilanes and germanes in the gas, r²SCAN+rVV10 with zero-point terms was off by 0.18 eV on average (8%), and missed our mark on the changes between like reactions (0.28 eV off, or about 100% of their mean size). On those molecules ωB97M-V (7%) and CCSD(T) (5%) met our marks. These checks, and any counts of repeated searches, are from calculations in our DFT code, another code. The quickest 26 of 28 steps that were searched afresh in both codes had the same sort of outcome, though in one a search found only a part of the path. Their r²SCAN+rVV10 barriers and other energies differed by a mean 0.018 eV (under 2%), and by at most 0.05 eV but for two reaction energies (0.13 and 0.28 eV), whose searches probably found different products. The other 2 weren't compared.", "In a random 44 steps with a whole barrier, a harder search from another seed moved that by a mean 0.04 eV (3%), and lowered no highest saddle by over 0.05 eV, but in two it found only a barrier 0.3 or 0.5 eV (5 or 48%) higher. Of eight with a partial or stray path, it lowered one by 1.05 eV (75% of those barriers' mean). Of 11 with no barrier, it gave a saddle in one. ", "Energies are electronic ones, extrapolated to no smearing, with no zero-point, thermal or entropy terms and no spin–orbit coupling. They hold for this slab and coverage, and the slab's size wasn't varied for this case."], "reacting_bonds": {"mechanism_searched": "The bond parts, and CF₂ bridges its two atoms.", "site_and_mechanism": "directly", "bonds_to_form": ["Si49–C85", "Si46–C85"], "bonds_to_break": ["Si49–Si46"]}, "outcome": "One saddle was found on the path.", "values": [{"quantity": "barrier", "definition": "The energy of the saddle less that of the path's start.", "eV": {"r²SCAN+rVV10": 1.34, "CCSD(T) on a cluster": 1.8, "HSE06-D3(BJ)": 1.51, "rev-vdW-DF2": 1.32, "RPBE": 1.94, "ωB97M-V on a cluster": 1.76}, "agreement": "The slab's 3 methods with dispersion span 0.19 eV, or 14% of r²SCAN+rVV10's value.", "zero_point_term_to_add_eV": {"r²SCAN+rVV10": 0.04}}, {"quantity": "saddle's energy from the gas", "definition": "The energy of the saddle less that of the reactants apart. It's negative where the saddle lies below the gas's level.", "eV": {"r²SCAN+rVV10": 1.19, "CCSD(T) on a cluster": 1.67, "HSE06-D3(BJ)": 1.38, "rev-vdW-DF2": 1.17, "RPBE": 2.03, "ωB97M-V on a cluster": 1.64}, "agreement": "The slab's 3 methods with dispersion agree on the sign, and span 0.21 eV, or 18% of r²SCAN+rVV10's value. RPBE, without dispersion, has the same sign as r²SCAN+rVV10.", "zero_point_term_to_add_eV": {"r²SCAN+rVV10": 0.05}}, {"quantity": "reverse barrier", "definition": "The energy of the saddle less that of the path's end.", "eV": {"r²SCAN+rVV10": 2.49, "CCSD(T) on a cluster": 2.71, "HSE06-D3(BJ)": 2.51, "rev-vdW-DF2": 2.36, "RPBE": 2.31, "ωB97M-V on a cluster": 2.77}, "agreement": "The slab's 3 methods with dispersion span 0.15 eV, or 6% of r²SCAN+rVV10's value.", "zero_point_term_to_add_eV": {"r²SCAN+rVV10": -0.05}}, {"quantity": "largest rise", "definition": "Each method's own largest rise from one state to a later one, between the reactants and the products, among the states that it calculated. In r²SCAN+rVV10 it's from the path's start to the saddle.", "eV": {"r²SCAN+rVV10": 1.34, "CCSD(T) on a cluster": 1.8, "HSE06-D3(BJ)": 1.51, "rev-vdW-DF2": 1.32, "RPBE": 2.03, "ωB97M-V on a cluster": 1.76}, "agreement": "The slab's 3 methods with dispersion span 0.19 eV, or 14% of r²SCAN+rVV10's value.", "zero_point_term_to_add_eV": {"r²SCAN+rVV10": 0.04}}, {"quantity": "adsorption energy", "definition": "The energy of the path's start less that of the reactants apart. It's negative where the gas binds, before it reacts. Only places near the reacting sites were searched.", "eV": {"r²SCAN+rVV10": -0.16, "CCSD(T) on a cluster": -0.13, "HSE06-D3(BJ)": -0.13, "rev-vdW-DF2": -0.15, "RPBE": 0.09, "ωB97M-V on a cluster": -0.13}, "agreement": "The slab's 3 methods with dispersion agree on the sign, and span 0.03 eV, or 19% of r²SCAN+rVV10's value. RPBE, without dispersion, has the opposite sign to r²SCAN+rVV10.", "zero_point_term_to_add_eV": {"r²SCAN+rVV10": 0.01}}, {"quantity": "reaction energy", "definition": "The energy of the path's end less that of the reactants apart. It's negative where the step releases energy. The product is the minimum in which this path ends, and may not be the lowest.", "eV": {"r²SCAN+rVV10": -1.3, "CCSD(T) on a cluster": -1.04, "HSE06-D3(BJ)": -1.13, "rev-vdW-DF2": -1.19, "RPBE": -0.28, "ωB97M-V on a cluster": -1.13}, "agreement": "The slab's 3 methods with dispersion agree on the sign, and span 0.17 eV, or 13% of r²SCAN+rVV10's value. RPBE, without dispersion, has the same sign as r²SCAN+rVV10.", "zero_point_term_to_add_eV": {"r²SCAN+rVV10": 0.1}}], "rate_constants": {"about": "log₁₀ of rates in s⁻¹ over one saddle at one site, by harmonic transition-state theory. Each takes its method's energies, and r²SCAN+rVV10's quantum vibrations of the atoms that the zero-point terms cover, with those under 50 cm⁻¹ raised to that. The spread is that of the methods with dispersion. It isn't the whole error, since tunnelling, other paths, anharmonic motion and the other atoms' entropy are left out. None is given where a barrier is too low for the theory, or from a molecule that the method binds by under 3kT. They haven't been checked against measurements, and aren't rates of growth or etching.", "tables": [{"of": "From the gas over the saddle. It's for a free site and an ideal gas at 1 Torr, and holds while adsorbed molecules mostly desorb again. None is given where they would mostly fill the site.", "rates": [{"celsius": 25, "log10_per_second": {"r²SCAN+rVV10": -20.3, "CCSD(T) on a cluster": -28.4, "HSE06-D3(BJ)": -23.5, "rev-vdW-DF2": -20.0, "RPBE": -34.5, "ωB97M-V on a cluster": -27.9}, "spread_in_decades": 8.4}, {"celsius": 250, "log10_per_second": {"r²SCAN+rVV10": -11.1, "CCSD(T) on a cluster": -15.7, "HSE06-D3(BJ)": -12.9, "rev-vdW-DF2": -10.9, "RPBE": -19.2, "ωB97M-V on a cluster": -15.4}, "spread_in_decades": 4.8}, {"celsius": 600, "log10_per_second": {"r²SCAN+rVV10": -6.0, "CCSD(T) on a cluster": -8.8, "HSE06-D3(BJ)": -7.2, "rev-vdW-DF2": -5.9, "RPBE": -10.9, "ωB97M-V on a cluster": -8.6}, "spread_in_decades": 2.9}]}, {"of": "From the path's start over the saddle. The molecule can desorb instead, so this doesn't rank gases by how readily they react.", "rates": [{"celsius": 25, "log10_per_second": {"r²SCAN+rVV10": -12.6, "CCSD(T) on a cluster": -20.3, "HSE06-D3(BJ)": -15.5, "rev-vdW-DF2": -12.2, "RPBE": null, "ωB97M-V on a cluster": -19.8}, "spread_in_decades": 8.1}, {"celsius": 250, "log10_per_second": {"r²SCAN+rVV10": -2.8, "CCSD(T) on a cluster": null, "HSE06-D3(BJ)": null, "rev-vdW-DF2": null, "RPBE": null, "ωB97M-V on a cluster": null}}]}, {"of": "Backwards from the path's end over the saddle.", "rates": [{"celsius": 25, "log10_per_second": {"r²SCAN+rVV10": -28.3, "CCSD(T) on a cluster": -32.1, "HSE06-D3(BJ)": -28.6, "rev-vdW-DF2": -26.1, "RPBE": -25.3, "ωB97M-V on a cluster": -33.1}, "spread_in_decades": 7.0}, {"celsius": 250, "log10_per_second": {"r²SCAN+rVV10": -10.3, "CCSD(T) on a cluster": -12.5, "HSE06-D3(BJ)": -10.5, "rev-vdW-DF2": -9.1, "RPBE": -8.6, "ωB97M-V on a cluster": -13.1}, "spread_in_decades": 4.0}, {"celsius": 600, "log10_per_second": {"r²SCAN+rVV10": -0.8, "CCSD(T) on a cluster": -2.0, "HSE06-D3(BJ)": -0.9, "rev-vdW-DF2": 0.0, "RPBE": 0.3, "ωB97M-V on a cluster": -2.4}, "spread_in_decades": 2.4}]}]}, "notes": ["A separate search over sites and conformers found no product of this equation alone that lies more than 0.05 eV below this path's."], "states": {"about": "All of these are r²SCAN+rVV10's, unless a key names another method. An atom's number is its place in the cell, and a bonded neighbour is any atom within about 1.3 times the sum of the covalent radii, which at a saddle can be a mere contact. Energies count from the surface before the step, with any arriving gas far away. An imaginary wavenumber is from DFT's curvature along a direction that the optimiser's model gave, so its size is roughly a lower limit. Stiff vibrations are the harmonic ones above 1300 cm⁻¹, of the atoms around the reacting bonds alone. A slab's gap and edges are those of the whole thin slab at its k-points, surface states and underside included, so they aren't the material's own. Those points omit Γ, so they can overstate even the slab's gap, and serve only to compare states. Where a molecule has no bound empty level, its LUMO is a state of its box. The dipole is the whole cell's, and is positive where its positive end is on top. Bader's charges are left out where their basins were doubtful, and on a slab with covalent bonds between like atoms, where their signs can mislead. Hirshfeld's are on another scale, and are usually several times smaller. ", "in_order": [{"state": "the surface before the step", "is": "a minimum", "lengths_Å": {"Si49–Si46": 2.35}, "stiff_vibrations_per_cm": [2145, 2145, 2150], "bonded_neighbours_Å": {"Si46": "Si49 2.35, Si28 2.35, Si37 2.35, Si39 2.35", "Si49": "H73 1.49, Si56 2.34, Si58 2.34, Si46 2.35"}, "hirshfeld_charges_e": {"Si46": 0.0, "Si49": 0.07}, "gap_eV": {"r²SCAN+rVV10": 2.07, "HSE06-D3(BJ)": 2.51}, "band_edges_from_the_vacuum_eV": {"r²SCAN+rVV10": {"highest_filled": -5.31, "lowest_empty": -3.23}, "HSE06-D3(BJ)": {"highest_filled": -5.54, "lowest_empty": -3.03}}, "dipole_e_Å": 0.0}, {"state": "the arriving gas", "is": "a molecule of CF₂", "bonded_neighbours_Å": {"C85": "F87 1.31, F86 1.31"}, "hirshfeld_charges_e": {"C85": 0.11}, "homo_lumo_gap_eV": {"r²SCAN+rVV10": 4.25, "HSE06-D3(BJ)": 5.7}}, {"state": "the path's start", "is": "a minimum", "energy_eV": -0.16, "lengths_Å": {"Si49–C85": 5.12, "Si46–C85": 5.73, "Si49–Si46": 2.35}, "stiff_vibrations_per_cm": [2144, 2145, 2149], "bonded_neighbours_Å": {"Si46": "Si49 2.35, Si28 2.35, Si37 2.35, Si39 2.35", "Si49": "H73 1.50, Si56 2.34, Si58 2.34, Si46 2.35", "C85": "F87 1.31, F86 1.31"}, "hirshfeld_charges_e": {"Si46": 0.0, "Si49": 0.07, "C85": 0.15}, "gap_eV": {"r²SCAN+rVV10": 1.82, "HSE06-D3(BJ)": 2.48}, "dipole_e_Å": 0.07}, {"state": "the saddle", "is": "a saddle", "energy_eV": 1.19, "lengths_Å": {"Si49–C85": 2.51, "Si46–C85": 2.1, "Si49–Si46": 2.51}, "angles_deg": {"Si46–Si49–C85": 50, "Si49–Si46–C85": 65}, "stiff_vibrations_per_cm": [2150, 2151, 2184], "bonded_neighbours_Å": {"Si46": "C85 2.10, Si39 2.36, Si37 2.37, Si49 2.51, Si28 2.60", "Si49": "H73 1.49, Si56 2.31, Si58 2.32, Si46 2.51", "C85": "F86 1.32, F87 1.34, Si46 2.10"}, "hirshfeld_charges_e": {"Si46": 0.04, "Si49": 0.06, "C85": 0.12}, "gap_eV": {"r²SCAN+rVV10": 1.46, "HSE06-D3(BJ)": 1.95}, "dipole_e_Å": 0.02}, {"state": "the path's end", "is": "a minimum", "energy_eV": -1.3, "lengths_Å": {"Si49–C85": 1.9, "Si46–C85": 1.99, "Si49–Si46": 3.51}, "stiff_vibrations_per_cm": [2168, 2171, 2176], "bonded_neighbours_Å": {"Si46": "C85 1.99, Si39 2.35, Si37 2.35, Si28 2.39", "Si49": "H73 1.49, C85 1.90, Si58 2.33, Si56 2.33", "C85": "F87 1.40, F86 1.40, Si49 1.90, Si46 1.99"}, "hirshfeld_charges_e": {"Si46": 0.07, "Si49": 0.14, "C85": 0.02}, "gap_eV": {"r²SCAN+rVV10": 2.12, "HSE06-D3(BJ)": 2.55}, "dipole_e_Å": -0.08}]}, "structures": {"about": "Positions in Å of the reacting groups and the atoms that hold them, with the vacuum along +z. The minima and saddles are r²SCAN+rVV10's. The slab is periodic in its plane, so two bonded atoms may be printed a cell apart.", "the path's start": "Si28 5.77 4.08 11.04; Si37 3.85 1.36 12.95; Si39 7.69 1.35 12.96; Si46 5.77 2.72 12.96; Si49 5.77 4.08 14.87; Si56 3.85 5.43 14.87; Si58 7.69 5.43 14.87; H73 5.77 3.21 16.08; C85 5.40 0.07 18.03; F86 4.33 -0.38 18.63; F87 5.49 1.32 18.41", "the saddle": "Si28 5.75 3.99 11.24; Si37 3.83 1.31 13.09; Si39 7.73 1.30 13.06; Si46 5.80 2.60 13.43; Si49 5.71 4.57 14.98; Si56 3.68 5.64 14.75; Si58 7.79 5.60 14.80; H73 5.64 4.29 16.44; C85 6.08 2.13 15.47; F86 5.20 2.04 16.44; F87 7.22 2.53 16.05", "the path's end": "Si28 5.77 4.06 11.14; Si37 3.82 1.29 13.00; Si39 7.72 1.29 13.00; Si46 5.77 2.60 13.04; Si49 5.77 4.99 15.61; Si56 3.68 5.77 14.94; Si58 7.85 5.77 14.94; H73 5.77 4.77 17.09; C85 5.76 3.22 14.93; F86 4.66 2.60 15.54; F87 6.86 2.60 15.54"}, "run_times": ["search for the step's paths with the learned potential PET-MAD and D3(BJ) (87 atoms): 2,798 s on 16 vCPUs (Intel Xeon).", "starts for a second search with the learned potential PET-MAD and D3(BJ) (87 atoms): 167 s on 8 vCPUs (AMD EPYC).", "searches for saddles and their ends with a learned potential, and not DFT (87 atoms): 67 s on one shared H100.", "single points on a second search's paths with the learned potential PET-MAD and D3(BJ) (87 atoms): 31 s on 4 vCPUs (AMD EPYC).", "search for the lowest product with the learned potential PET-MAD and D3(BJ) (87 atoms): 199 s on 16 vCPUs (Intel Xeon).", "first guesses at the step's saddles with the learned potential PET-MAD and D3(BJ) (87 atoms): 187 s on 16 vCPUs (Intel Xeon).", "relaxations with a learned potential, and not DFT (87 atoms): 17 s on one shared H100.", "checks of the proposed structures with the learned potential PET-MAD and D3(BJ) (87 atoms): 34 s on 8 vCPUs (AMD EPYC).", "single points of a molecule or a capped cluster in HSE06-D3(BJ), ωB97M-V, r²SCAN+rVV10, in a triple-zeta basis, in PySCF, 2 runs (3 to 23 atoms): 28 to 227 s each on 8 vCPUs (AMD EPYC).", "CCSD(T) of a molecule or a capped cluster in a triple-zeta basis, with MP2 in a quadruple-zeta one, in PySCF, 4 runs (23 to 26 atoms): 531 to 2,084 s each on 16 vCPUs (AMD EPYC, Intel Xeon).", "CCSD(T) of a molecule or a capped cluster in a triple-zeta basis, with MP2 in a quadruple-zeta one, in PySCF (3 atoms): 13 s on 8 vCPUs (AMD EPYC).", "single points of a molecule or a capped cluster in HSE06-D3(BJ), ωB97M-V, r²SCAN+rVV10, in a triple-zeta basis, in PySCF, 3 runs (26 atoms): 183 to 244 s each on 16 vCPUs (AMD EPYC)."]}